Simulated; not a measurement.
{"formula": "BaSr3S4", "space_group": "P4/mmm", "property": "surface energy and band edges", "of": {"face": "(1 1 1)", "termination": "half a plane of BaS, with SrS at 0.76 Å beneath it as cut"}, "method": {"name": "r²SCAN+rVV10 on a slab, with HSE06 for the band edges that are marked so", "program": "dft", "known_error": "In our tests on ten faces, ionisation energies were on average 0.4 eV off in HSE06 and 0.8 in r²SCAN, and up to 1.1 and 1.7 too low (MgO), and seven faces' affinities 0.3 and 0.4 eV off on average, and up to 0.9 and 1.2; the surface energy is untested."}, "notes": ["The band edges are the crystal's own, and leave out the face's states in the gap.", "The cut leaves half of one plane on each side, and a face that ends in a whole plane can have very different values.", "The cut breaks 9.1 Sr–S (3.06 to 3.11 Å) and 3.9 Ba–S (3.06 to 3.14 Å) bonds per nm², for the two new faces together.", "The slab is bare and stoichiometric. A learned potential (PET-OMat) chose its cut and starting positions, from which r²SCAN+rVV10 relaxed it, with its middle held. A reconstruction may have been missed.", "The remaining notes are on the crystal's structure and ground state.", "The gap in r²SCAN+rVV10 is typically 20 to 30% too narrow, by our tests."], "caution": "The crystal's structure or ground state is in some doubt; see the notes after the results.", "values": {"surface_energy_J_per_m2": 0.64, "ionisation_energy_eV": 4.7, "electron_affinity_eV": 2.04, "ionisation_energy_hse06_eV": 5.05, "electron_affinity_hse06_eV": 1.78, "gap_at_face_eV": 2.3, "filled_surface_states_above_valence_top_eV": 0.37, "tensile_surface_stress_averaged_over_directions_N_per_m": 0.5, "outer_atoms_move_out_from_slab_middle_A": {"Ba": 0.19, "S": 0.13}}, "structure": {"cell": {"a": 4.333, "c": 12.228}, "sites": [["Ba", "1a", 0, 0, 0], ["Sr", "1b", 0, 0, 0.5], ["Sr", "2h", 0.5, 0.5, 0.2544], ["S", "1c", 0.5, 0.5, 0], ["S", "1d", 0.5, 0.5, 0.5], ["S", "2g", 0, 0, 0.2568]], "relaxed_in": "r²SCAN+rVV10", "starting_structure": "a calculated one from the Open Quantum Materials Database", "slab": {"atoms": 96, "thickness_A": 17.8, "surface_cell": {"a": 6.13, "b": 25.21, "gamma": 90.0}}}, "ground_state": {"method": "r²SCAN+rVV10", "program": "dft", "energy_above_hull_meV_per_atom": 23, "magnetic_order": "none"}, "notes_on_the_results": {"notes": ["Another cut of this face gives 0.64 J/m², as the mean of its two sides.", "The remaining notes are on the crystal's structure and ground state.", "Another structure of this formula, one from Alexandria in space group Cmmm, lies 7 meV per atom below the crystal."]}, "run_times": {"this_property": ["The learned potential PET-OMat, first guess at the structure, which DFT may not use (8 atoms): 9 s on 4 vCPUs (Intel Xeon).", "The learned potential PET-OMat, screening and relaxations of candidate slabs, 3 runs (at most 128 atoms): from 38 s (1 face) to 2.3 min (14 faces) on 16 vCPUs (AMD EPYC), summing to 3.6 min.", "r²SCAN+rVV10 single point, 10 runs: from 9 s (8 atoms, 50 k-points) to 27 s (32 atoms, 2 k-points, cell with vacuum) on 4 vCPUs, summing to 2.5 min.", "r²SCAN+rVV10 single point, 8 runs (cell with vacuum): from 12 s (32 atoms, 8 k-points) to 50 s (96 atoms, 4 k-points) on 16 vCPUs (AMD EPYC), summing to 3.5 min.", "r²SCAN+rVV10 relaxation in a fixed cell (8 atoms, 16 k-points, cell with vacuum, 4 steps): 18 s on 4 vCPUs (Intel Xeon).", "r²SCAN+rVV10 relaxation in a fixed cell, 7 runs (cell with vacuum): from 14 s (16 atoms, 16 k-points, 5 steps) to 1.8 min (64 atoms, 3 k-points, 4 steps) on 16 vCPUs, summing to 4.8 min.", "r²SCAN+rVV10 single point with band energies, 4 runs (cell with vacuum): from 32 s (16 atoms, 25 k-points, bands at 23 k-points) to 2.0 min (96 atoms, 4 k-points, bands at 10 k-points) on 16 vCPUs, summing to 5.0 min.", "r²SCAN+rVV10 single point with band energies (8 atoms, 36 k-points, bands at 1 k-point): 9 s on 4 vCPUs (Intel Xeon).", "HSE06 single point with band energies (8 atoms, 36 k-points, bands at 1 k-point): 9 s on 16 vCPUs (AMD EPYC).", "HSE06 single point, 4 runs (cell with vacuum): from 8 s (8 atoms, 9 k-points) to 3.0 min (64 atoms, 2 k-points) on 16 vCPUs, summing to 4.0 min.", "Together these used 5.8 vCPU-hours.", "These runs were for 4 cuts of its faces together."]}}